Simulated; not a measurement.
{"formula": "Ag3Ga4", "space_group": "C2/m", "property": "optical response and colour of a metal", "method": {"name": "r²SCAN", "program": "dft", "known_error": "In our tests on 21 metals, its reflectance near 633 nm missed the measured one by 4 percentage points in the median, but by 19 to 28 in copper, TiN and AuAl₂, and in an earlier test by 38 in VN."}, "notes": ["The spectrum is that of independent particles, without local fields or spin–orbit coupling. The free electrons' damping isn't calculated, but taken as 0.1 eV. The transitions between bands are smeared by 0.1 eV, and their lifetimes, which would smooth peaks and dips, are left out.", "A reflectance is a flat surface's at normal incidence, and the colour is that of its mirror reflection in daylight. They and ε are means over polarisations. The film is free-standing and has that mean ε, and the sunlight is AM1.5G. The sphere is far smaller than the wavelength, and a value for a range is a mean over photon energy.", "r²SCAN puts the filled d bands of Ag too high, so any transitions from them begin too low, in a true metal by some tenths of an eV.", "The lowest plasmon is taken as the first energy at which ε₁ rises through zero with an ε₂ under 2, or under 5 if that zero is sharp. The strongest peak of energy loss can lie far higher. Over 8 eV ε₁ often grazes zero, so the plasmon can be many eV wide, and another zero could have counted. Its energy hasn't been tested against measurement."], "caution": "The crystal's structure or ground state is in some doubt; see the notes after the results.", "values": {"unscreened_plasma_energy_of_free_electrons_eV": 6.11, "least_unscreened_plasma_energy_over_polarisations_eV": 5.78, "polarisation_of_plasmon_and_onset": "in the direction in which the crystal conducts best", "lowest_plasmon_eV": 11.95, "interband_onset_eV": null, "reflectance_percent": {"450 nm": 77, "550 nm": 76, "633 nm": 74, "650 nm": 74}, "permittivity_at_633_nm": {"ε1": -21, "ε2": 30}, "interband_ε2": {"0.5 eV": 121, "0.75 eV": 88, "1 eV": 66, "1.25 eV": 50, "1.5 eV": 40, "2 eV": 29, "3 eV": 10, "5 eV": 2.9}, "plasmonic_quality_−ε1/ε2_at_633_nm": 0.7, "colour_CIELAB": {"L*": 90, "a*": -1, "b*": -1, "C*": 1}, "sunlight_absorbed_by_an_opaque_piece_percent": 23, "daylight_through_a_10_nm_film_percent": 13, "width_of_hyperbolic_range_eV": 0.0, "absorption_of_a_small_sphere_in_water_um2_per_um3": {"400 to 700 nm": 8.2, "700 to 1350 nm": 2.5}, "mean_interband_ε2_from_800_to_2500_nm": 70}, "structure": {"cell": {"a": 13.223, "b": 3.127, "c": 6.786, "beta": 116.45}, "sites": [["Ag", "2a", 0, 0, 0], ["Ag", "4i", 0.2408, 0, 0.3105], ["Ga", "4i", 0.0779, 0, 0.4456], ["Ga", "4i", 0.357, 0, 0.0834]], "relaxed_in": "r²SCAN", "starting_structure": "a calculated one from the Alexandria database"}, "ground_state": {"method": "r²SCAN", "program": "dft", "energy_above_hull_meV_per_atom": 82, "magnetic_order": "none"}, "notes_on_the_results": {"notes": ["The free electrons' plasma energy is 6.11 eV (6.4 at 52° from a, 6.1 along b and 5.8 at 25° from c). The plasmon is given for light polarised in the direction in which the crystal conducts best. With the transitions between bands, the lowest plasmon lies at 11.95 eV, where that polarisation's ε₁ rises through zero and ε₂, with the free electrons' part, is 0.95.", "For light polarised in the direction in which the crystal conducts best, the ε₂ of the transitions between bands is already over 1 at 0.3 eV, the lowest energy that is looked at, so no onset is given. A clear window, in which it stays under 1 just above the plasmon, is looked for only where the plasmon lies under 5 eV.", "At 633 nm, by axis, ε is −31 + 25i along b, −20 + 27i at 57° from a and −11 + 37i at 30° from c. Depending on the polarisation, the reflectance runs from 69 to 81%, a contrast of 12 points.", "The absorption of a small sphere of it in water has no strong, clear peak between 0.5 and 5 eV, but rises to 173 μm² per μm³ by 5 eV. The sphere's plasmon needs ε₁ near −3.5 and a small ε₂.", "The remaining notes are on the crystal's structure and ground state.", "Another structure of this formula, one from Alexandria in space group P-1, lies 5 meV per atom below the crystal."]}, "run_times": {"this_property": ["r²SCAN single point with independent-particle optics (7 atoms, 525 k-points, 95 bands, k·p interpolation between the k-points): 2.7 min on 4 vCPUs (Intel Xeon)."]}}